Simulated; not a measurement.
{"formula": "KCuHfS3", "space_group": "Cmcm", "property": "dielectric response", "method": {"name": "r²SCAN perturbation theory, at 0 K", "program": "dft"}, "notes": ["In our tests on crystals that have gaps under 1.5 eV and no Pb or Bi, the electronic permittivity was up to 40% off.", "Our six compounds of Cu had electronic permittivities 15 to 38% too high.", "The indices and the reflectance, at normal incidence, hold well below the gap and above the vibrations, and the polarisability is by Clausius and Mossotti's relation. A single permittivity is a mean over directions, and the single index and the reflectance follow from the mean electronic permittivity. The principal indices are listed lowest first, and the birefringence is their spread.", "Tensors have x along a and y in the plane of a and b, and a Born tensor is that of the atom at its site's listed position, with a row for each direction of the field. An element's sites are numbered in the structure's order.", "The listed frequencies are harmonic, at Γ and transverse, with each degenerate set given once. Stability away from Γ wasn't calculated.", "The values leave out spin–orbit coupling.", "The remaining notes are on the crystal's structure and ground state.", "r²SCAN puts Cu's and Ag's filled d levels too high, so such a compound's gap is typically 0.6 to 1.1 eV too narrow, and can close."], "caution": "Some of these results are doubtful; see the notes after them.", "values": {"static_permittivity": 27.4, "electronic_permittivity": 6.53, "ionic_permittivity": 20.9, "refractive_index": 2.56, "principal_refractive_indices": [2.042, 2.764, 2.79], "birefringence": 0.748, "reflectance_below_the_gap": 0.191, "electronic_polarisability_Å3_per_formula_unit": 19.8, "static_permittivity_tensor": [[32.5, 0, 0], [0, 7.3, 0], [0, 0, 42.4]], "electronic_permittivity_tensor": [[7.64, 0, 0], [0, 4.17, 0], [0, 0, 7.78]], "born_charges_e": [{"site": "K", "mean": 1.35, "tensor": [[1.04, 0, 0], [0, 1.85, 0], [0, 0, 1.18]]}, {"site": "Cu", "mean": -0.06, "tensor": [[0.03, 0, 0], [0, 0.16, 0], [0, 0, -0.37]]}, {"site": "Hf", "mean": 5.5, "tensor": [[7.21, 0, 0], [0, 2.02, 0.26], [0, -0.2, 7.28]]}, {"site": "S1", "mean": -2.23, "tensor": [[-1.25, 0, 0], [0, -0.91, 0], [0, 0, -4.53]]}, {"site": "S2", "mean": -2.28, "tensor": [[-3.51, 0, 0], [0, -1.56, 0.16], [0, 0.26, -1.78]]}], "infrared_active_frequencies_cm-1": [57, 68, 83, 95, 99, 110, 134, 137, 150, 204, 250, 267, 268, 280, 302, 316], "permittivity_that_each_adds": [3.16, 2.24, 4.26, 1.93, 0.13, 0.0, 0.48, 0.25, 5.92, 2.14, 0.01, 0.01, 0.14, 0.1, 0.06, 0.04], "other_optical_frequencies_cm-1": [55, 76, 79, 100, 102, 119, 128, 149, 232, 232, 251, 260, 267, 291, 309, 330, 344], "highest_polar_longitudinal_frequency_cm-1": 325}, "structure": {"cell": {"a": 3.724, "b": 14.103, "c": 9.748}, "sites": [["K", "4c", 0, 0.2556, 0.25], ["Cu", "4c", 0, 0.5358, 0.25], ["Hf", "4a", 0, 0, 0], ["S", "4c", 0, 0.9378, 0.25], ["S", "8f", 0, 0.3794, 0.5517]], "relaxed_in": "r²SCAN", "starting_structure": "a calculated one from the Materials Project"}, "ground_state": {"method": "r²SCAN", "program": "dft", "energy_above_hull_meV_per_atom": 0, "magnetic_order": "none"}, "notes_on_the_results": {"notes": ["The k-mesh may be coarse for the vibrations. It wasn't refined further, since a small error in their forces would change the static permittivity by under 4%.", "The least direct gap is only 1.00 eV in r²SCAN, whose gaps are usually too narrow, so the electronic permittivity and the figures that grow with it may be too large. In our tests r²SCAN's ε∞ was 7% above measurement in GaAs, but 29% in Cu₂O, whose band edge has d states.", "Of the 20.9 that the ions add to the mean permittivity, 5.92 comes from the vibration at 150 cm⁻¹ (kinetic energy 77% S and 11% Hf), 4.26 from that at 83 cm⁻¹ (47% Hf, 29% Cu and 24% S) and 3.16 from that at 57 cm⁻¹ (59% Hf, 27% K and 12% S). The polar vibrations' mean frequency, weighted by what each adds and taken over inverse squares, is 88 cm⁻¹.", "The lowest optical vibration's kinetic energy is 91% Hf, and the highest one's 97% S.", "The structure's symmetry forbids piezoelectricity."], "on_the_method": {"known_error": "In our tests against measurements, in r²SCAN, electronic permittivities over 5, in transition metals' compounds, were typically 16% too high (12 crystals), and static ones from 20 to 40 were 16% off (20, mostly measured at room temperature)."}}, "run_times": {"this_property": ["r²SCAN DFPT Γ-point phonons, permittivity and Born charges with their ground state (12 atoms, 120 k-points, 810-point k-mesh for the density and further k-points of its own for the field's response): 3.4 min on 16 vCPUs (Intel Xeon)."]}}